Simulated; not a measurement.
{"formula": "CuAgAuGa", "space_group": "F-43m", "property": "plasma frequency and Fermi velocity", "method": {"name": "r²SCAN", "program": "The DFT code and BoltzTraP2 26.3.1", "known_error": "In our tests on 28 metals, its plasma frequencies missed the measured ones by 13% in the median and were mostly too high, most of all in the magnets Fe and FeSn, at 1.7 and 2.6 times the measured."}, "notes": ["BoltzTraP2 interpolated the bands from 120 irreducible k-points. The sums over the Fermi surface are at 300 K, without spin–orbit coupling. The plasma frequency is Drude's, unscreened. All electrons are taken to have one mean free path λ, which isn't calculated. Correlations that make electrons heavier are left out."], "values": {"plasma_frequency_eV": 8.45, "rms_fermi_velocity_1e5_m_per_s": 12.6, "resistivity_times_mean_free_path_1e-16_ohm_m2": 8.67}, "structure": {"cell": {"a": 6.256}, "sites": [["Cu", "4a", 0, 0, 0], ["Ag", "4c", 0.25, 0.25, 0.25], ["Au", "4d", 0.75, 0.75, 0.75], ["Ga", "4b", 0.5, 0.5, 0.5]], "relaxed_in": "r²SCAN", "starting_structure": "a calculated one from the Alexandria database"}, "ground_state": {"method": "r²SCAN", "program": "dft", "energy_above_hull_meV_per_atom": 89, "magnetic_order": "none"}, "notes_on_the_results": {"notes": ["On their own k-mesh, these sums have 0.26 states per eV and atom at the Fermi level."]}, "run_times": {"this_property": ["r²SCAN single point with band energies, 3 runs (4 atoms, 9×9×9 k-mesh): from 9 s (bands at 56 k-points) to 31 s (bands at 320 k-points) on 4 vCPUs (Intel Xeon), summing to 51 s.", "BoltzTraP2, band interpolation and Boltzmann transport, 2 runs (4 atoms, 3 bands): 6 s (56 irreducible k-points) and 9 s (120 irreducible k-points) on 4 vCPUs (Intel Xeon).", "Together these used 4.4 vCPU-minutes."]}}